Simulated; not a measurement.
{"formula": "NaSr3TaO6", "space_group": "R-3c", "property": "refractive index and optical absorption", "method": {"name": "r²SCAN by independent particles, moved to HSE06's gap, without excitons, local fields, phonons or spin–orbit coupling", "program": "dft", "known_error": "In our tests on 54 crystals with direct gaps over 1.2 eV, it missed the refractive index measured below the gap by 3% on average, while Abbe numbers were about a quarter too high, and absorption near the edge was often only half the measured."}, "notes": ["The onsets share the error of HSE06's gap. In our tests on 35 oxides of early transition metals to which it gave over 4 eV, HSE06's gap was always wider than the measured one, mostly an edge of absorption, by 1.0 eV on average.", "Coordinates of k are in the reciprocal axes of the conventional cell.", "The remaining notes are on the crystal's structure and ground state.", "In a wide-gap oxide of Ti, V, Nb, Ta, Mo or W, the gap in r²SCAN is typically 0 to 15% below the measured edge of absorption, by our tests."], "values": {"refractive_index_at_long_wavelengths": 1.88, "electronic_permittivity": 3.53, "refractive_index_at_589_nm": 1.91, "refractive_index_at_589_nm_by_polarisation": {"across c": 1.92, "along c": 1.91}, "birefringence_at_long_wavelengths": 0.008, "birefringence_at_589_nm": 0.008, "abbe_number": 37, "onset_of_direct_absorption_at_1_per_μm_eV": 5.66, "onset_above_band_gap_eV": 0.2, "onset_of_direct_absorption_at_10_per_μm_eV": 5.83, "direct_absorption_at_589_nm_per_μm": 0, "efficiency_of_an_ideal_solar_cell_0.5_μm_thick_by_direct_absorption_percent": 0.0}, "structure": {"cell": {"a": 9.789, "c": 11.582}, "sites": [["Na", "6a", 0, 0, 0.25], ["Sr", "18e", 0.3509, 0, 0.25], ["Ta", "6b", 0, 0, 0], ["O", "36f", 0.0257, 0.1789, 0.4006]], "relaxed_in": "r²SCAN", "starting_structure": "a calculated one from the Materials Project"}, "ground_state": {"method": "r²SCAN", "program": "dft", "energy_above_hull_meV_per_atom": 0, "magnetic_order": "none"}, "notes_on_the_results": {"notes": ["Every transition is moved up by 1.07 eV, which makes the least direct gap 5.47 eV, as in HSE06. That is also its band gap.", "The transition across r²SCAN's least direct gap, at the zone-boundary point k = (0.5, 0.5, 0), is forbidden or nearly so: its Kane energy 2|p|²/m is under 0.01 eV. The first transition at that point whose mean Kane energy is 1 eV or more lies 1.51 eV higher.", "The polarisations' onsets lie close together: their spread, from where one reaches 1 per μm to where all do, is 0.04 eV.", "Up to 12 eV, the mean ε₂, smoothed, has peaks of 5.1 at 6.6 eV, 4.7 at 7.3 eV and 4.3 at 11.1 eV."]}, "run_times": {"this_property": ["HSE06 single point with band energies (22 atoms, 3×3×3 k-mesh, bands at 3 k-points): 25 s on 16 vCPUs (AMD EPYC).", "r²SCAN single point with independent-particle optics, 2 runs (22 atoms, 54 k-points): 24 s (1 k-point for the optics, 79 empty bands) and 14 min (108 empty bands) on 4 vCPUs (AMD EPYC).", "Together these used 63 vCPU-minutes."]}}